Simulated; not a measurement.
{"formula": "La2CuSn4", "space_group": "Amm2", "property": "relaxed structure and formation energy", "method": {"name": "r²SCAN", "program": "dft", "known_error": "On alloys and other crystals with few anions or none in our tests, it missed measured formation enthalpies by 0.05 eV per atom and volumes by 1.5% on average. Its competing phases and elements may have used any of our builds. Put on one zero, their energies agreed within 0.13 meV per atom in nine of ten, but about one magnetic run in fifty ended in another state."}, "notes": ["The values with spin–orbit coupling rest on a further run, with no atom moved. All the others leave it out.", "The hull is built from a list of measured and predicted phases of these elements, in the same method. Most of those were relaxed by a learned potential and then loosely by DFT, which in a few left the potential's cell as it was.", "In our tests the cohesive energies of 22 transition metals missed by 0.4 eV per atom on average, and a compound carries its elements' errors in proportion.", "The states at the Fermi level are averaged over about 0.1 eV.", "A label such as La1 counts that element's sites, in the structure's order.", "The formation energy is relative to double hcp La, fcc Cu and grey Sn.", "The relaxed crystal is itself among the listed phases, one from the Materials Project.", "r²SCAN puts grey tin, the reference for Sn, about 0.1 eV per atom too far below white tin, the metal (against the real difference in Mehl et al., arXiv:2010.07168). So a metal's formation energy can be about 0.1 eV too high for each Sn atom, as our fit to measured intermetallics also finds, with a wide scatter. That changes its energy above the hull only where elemental Sn is a competing phase."], "values": {"formation_energy_eV_per_atom": -0.668, "energy_above_hull_meV_per_atom": 0, "cohesive_energy_eV_per_atom": 4.21, "band_gap_eV": 0.0, "states_at_fermi_level_per_eV_per_atom": 0.31, "unenhanced_sommerfeld_coefficient_mJ_per_K2_per_mol_of_atoms": 0.73, "density_g_per_cm3": 7.2, "volume_Å3_per_atom": 26.89, "magnetic_order": "none", "formation_energy_with_spin_orbit_eV_per_atom": -0.67, "band_gap_with_spin_orbit_eV": 0.0, "states_at_fermi_level_with_spin_orbit_per_eV_per_atom": 0.31, "dimensions_of_bonding": 3, "is_polar": true, "nearest_neighbours_Å": {"Cu–Sn": 2.54, "Sn–Sn": 2.87, "La–Sn": 3.34}, "neighbours": {"La1": "10 Sn at 3.34 to 3.59 Å", "La2": "10 Sn (4 at 3.39, 4 at 3.59 and 2 at 3.71 Å) and 4 Cu at 3.47 Å", "Cu": "5 Sn (1 at 2.54, 2 at 2.64 and 2 at 2.67 Å) and 4 La at 3.47 Å", "Sn1 and Sn4": "2 Cu at 2.64 to 2.67 Å (116° apart), 4 Sn at 3.18 Å and 4 La at 3.39 to 3.59 Å", "Sn2": "1 Cu at 2.54 Å, 2 Sn at 2.87 Å and 6 La (4 at 3.39 and 2 at 3.59 Å)", "Sn3": "2 Sn at 2.87 Å (103° apart) and 6 La (4 at 3.34 and 2 at 3.71 Å)"}, "lowest_mixture_of_other_formulas": [{"formula": "LaCuSn2", "space_group": "Cmcm", "share_of_atoms": 0.571, "formation_energy_eV_per_atom": -0.598, "structure_is_by_analogy": true}, {"formula": "La3Sn5", "space_group": "Fdd2", "share_of_atoms": 0.229, "formation_energy_eV_per_atom": -0.801, "structure_is_by_analogy": true}, {"formula": "La2Sn5", "space_group": "Cmmm", "share_of_atoms": 0.2, "formation_energy_eV_per_atom": -0.641, "structure_is_from": "the Materials Project"}], "energy_above_that_mixture_meV_per_atom": -14}, "structure": {"cell": {"a": 4.478, "b": 4.53, "c": 18.559}, "sites": [["La", "2a", 0, 0, 0], ["La", "2b", 0.5, 0, 0.2124], ["Cu", "2a", 0, 0, 0.7873], ["Sn", "2a", 0, 0, 0.3634], ["Sn", "2a", 0, 0, 0.6504], ["Sn", "2b", 0.5, 0, 0.5539], ["Sn", "2b", 0.5, 0, 0.8626]], "relaxed_in": "r²SCAN", "before_relaxation": {"source": "a calculated one from the Materials Project", "space_group": "Amm2", "cell": {"a": 4.571, "b": 4.653, "c": 17.785}, "sites": [["La", "2a", 0, 0, 0], ["La", "2b", 0.5, 0, 0.2056], ["Cu", "2a", 0, 0, 0.7886], ["Sn", "2a", 0, 0, 0.363], ["Sn", "2a", 0, 0, 0.6449], ["Sn", "2b", 0.5, 0, 0.5383], ["Sn", "2b", 0.5, 0, 0.8631]]}}, "notes_on_the_results": {"notes": ["DFT reaches this structure both by itself and after a learned potential has taken the relaxation's first steps. No distortion of lower symmetry was looked for, except any that an order of spins or orbitals brings, so the crystal may be unstable against one.", "Another structure of this formula, one built by analogy in space group Pnma, lies 5 meV per atom below the crystal, which counts as a tie, and has nearly the same volume.", "No lower state came from starting with parallel spins."]}, "run_times": {"relaxation_and_ground_state": ["The learned potential PET-MAD, first guess at the structure, which DFT may not use (7 atoms): 9 s on 4 vCPUs (Intel Xeon).", "r²SCAN single point, 6 runs (7 atoms): from 14 s (160 k-points, light settings) to 40 s (512 k-points) on 4 vCPUs (Intel Xeon), summing to 2.3 min.", "r²SCAN relaxation (7 atoms, 196 k-points, 5 steps): 10 s on 16 vCPUs (Intel Xeon).", "r²SCAN relaxation (7 atoms, 72 k-points, 5 steps): 24 s on 4 vCPUs (Intel Xeon).", "r²SCAN single point with band energies (7 atoms, 280 k-points, bands at 216 k-points): 8 s on 16 vCPUs (AMD EPYC).", "r²SCAN single point with density of states (7 atoms, 100 k-points, 800-point k-mesh for the density of states): 37 s on 4 vCPUs (Intel Xeon).", "r²SCAN+SOC single point with density of states (7 atoms, 100 k-points, 800-point k-mesh for the density of states): 16 s on 16 vCPUs (AMD EPYC).", "Together these used 23 vCPU-minutes."]}}